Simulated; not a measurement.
{"formula": "SrPtCl6", "space_group": "R-3m", "property": "lattice thermal conductivity", "of": {"temperature_K": 300}, "method": {"name": "harmonic phonons by finite displacements in r²SCAN+rVV10", "program": "Our DFT code for the forces and phonopy 4.13 for the interpolation, with our own scripts for the force constants and sums", "known_error": "In our tests of r²SCAN, 11 of 136 crystals with a measured structure had an imaginary mode, and in 7 crystals whose lowest mode was at 20i to 73i cm⁻¹, VASP's lay within 9 cm⁻¹ of it."}, "notes": ["The values leave out spin–orbit coupling.", "The remaining notes are on the crystal's structure and ground state.", "In our tests on compounds of Rh, Ir, Pd, Pt or Au with oxygen or a halogen, the gap in r²SCAN+rVV10 was typically 30 to 50% narrower than HSE06's, which may itself be too wide."], "caution": "Some of these results are doubtful; see the notes after them.", "values": {"conductivity_W_per_m_K": null}, "structure": {"cell": {"a": 9.554, "c": 7.639}, "sites": [["Sr", "3a", 0, 0, 0], ["Pt", "3b", 0, 0, 0.5], ["Cl", "18h", 0.1125, 0.8875, 0.6815]], "relaxed_in": "r²SCAN+rVV10", "starting_structure": "a calculated one, made by putting other elements into a structure from the Materials Project or the Crystallography Open Database and relaxing it with the learned potential PET-OMat"}, "ground_state": {"method": "r²SCAN+rVV10", "program": "our DFT code", "energy_above_hull_meV_per_atom": 68, "magnetic_order": "none"}, "notes_on_the_results": {"notes": ["No conductivity was calculated, since the Boltzmann equation needs every phonon to be real.", "There are imaginary modes at 4 of the 6 wavevectors that were calculated. The lowest calculated mode is 58i cm⁻¹ at Γ. It has 100% of its kinetic energy on Cl, and moves the atoms mostly perpendicular to c. Cl moves furthest. So the crystal would distort at 0 K, unless zero-point motion prevents it. Heat can make such a structure stable, which harmonic phonons can't show.", "The remaining notes are on the crystal's structure and ground state.", "The crystal's relaxation moved far from the starting structure.", "The crystal lies 68 meV per atom above another structure of this formula, one from Alexandria in space group C2/c."]}, "run_times": {"this_property": ["Our DFT code, r²SCAN+rVV10 single point, 9 runs (8 atoms, 128 k-points): 12 to 29 s each on 4 vCPUs (Intel Xeon), summing to 4.0 min.", "Our DFT code, r²SCAN+rVV10 single point, 30 runs: from 7 s (16 atoms, 64 k-points) to 45 s (32 atoms, 32 k-points) on 16 vCPUs, summing to 11 min.", "Our DFT code, r²SCAN DFPT permittivity and Born charges with their ground state (8 atoms, 100 k-points, 350-point k-mesh for the density and further k-points of its own for the field's response): 35 s on 16 vCPUs (Intel Xeon).", "phonopy, phonon spectrum and thermal properties from given force constants (8 atoms): 3 s on 4 vCPUs (Intel Xeon).", "phonopy, phonon density of states from given force constants (8 atoms): 2 s on 4 vCPUs (Intel Xeon).", "Together these used 3.4 vCPU-hours."]}}